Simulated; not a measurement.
{"formula": "CaBi6O4(PO4)4", "space_group": "P-1", "property": "phonon spectrum", "method": {"name": "harmonic phonons by finite displacements in r²SCAN", "program": "The DFT code for the forces and phonopy 4.13 for the interpolation, with our own scripts for the force constants and sums", "known_error": "In our tests of r²SCAN on insulators without moments, the highest optical frequency at Γ, without any longitudinal shift, was typically 1.3% from the measured one (91 crystals) and the entropy at 298 K 1.2% (62), with nine in ten within about 6 and 4%, but one soft polar mode was 30% too low."}, "notes": ["The force constants are from frozen waves at 8 distinct wavevectors, on a superlattice that is at least 13 Å across.", "The LO–TO splitting is from Born charges and ε∞ found by perturbation theory with r²SCAN.", "The optical frequencies at Γ are without the shift of the longitudinal modes.", "The sums over the modes are given whether or not the crystal survives to each temperature, and leave out anharmonicity and thermal expansion.", "An instability between the calculated wavevectors could be missed, as could a weak one to a uniform strain.", "The Debye temperature is that of a Debye spectrum with the same mean frequency, and can lie far from the usual one, which rests on the sound waves.", "The dispersion's lines are in the reciprocal axes of the conventional cell, and run from Γ up to the wave that doubles the primitive cell. A point with * is interpolated, which is least sure for the lowest branches, and can make a real mode imaginary. At ζ = 0 the longitudinal modes have their shift for that direction. Only the lowest and the highest modes are listed, and … stands for the rest.", "Wavevectors q are in the reciprocal axes of the conventional cell.", "The vibrations are calculated without spin–orbit coupling, which can shift them with such heavy atoms.", "The remaining notes are on the crystal's structure and ground state.", "With spin–orbit coupling a gap in r²SCAN is usually too narrow, so it needn't be nearer the real one than the gap without."], "values": {"has_imaginary_modes": false, "highest_frequency_cm-1": 1119, "optical_frequencies_at_gamma_cm-1": [44, 62, 63, 69, 71, 77, 79, 82, 83, 89, 97, 99, 100, 112, 121, 123, 126, 130, 131, 139, 144, 144, 149, 151, 160, 163, 165, 174, 178, 186, 186, 196, 197, 200, 211, 221, 222, 243, 254, 254, 267, 277, 296, 305, 315, 334, 349, 376, 387, 391, 397, 402, 427, 431, 441, 444, 465, 468, 496, 506, 522, 527, 529, 550, 551, 553, 553, 560, 572, 585, 585, 592, 596, 607, 934, 934, 954, 954, 964, 969, 977, 978, 988, 989, 1006, 1010, 1013, 1020, 1049, 1062], "highest_longitudinal_frequency_at_gamma_cm-1": 1119, "frequencies_at_zone_boundary_cm-1": {"q = (0, 1/2, 0)": [34, 43, 43, 55, 57, 60, 70, 74, 78, 79, 81, 83, 89, 90, 108, 109, 116, 117, 119, 128, 128, 131, 134, 141, 145, 149, 154, 154, 162, 169, 172, 175, 181, 189, 194, 195, 206, 216, 238, 239, 240, 250, 262, 267, 270, 296, 308, 316, 327, 358, 378, 382, 390, 394, 415, 426, 429, 439, 455, 473, 482, 497, 508, 532, 535, 546, 547, 551, 558, 559, 562, 573, 579, 592, 593, 604, 604, 932, 935, 954, 954, 964, 966, 978, 980, 987, 988, 1001, 1015, 1024, 1036, 1051, 1116], "q = (0, 0, 1/2)": [37, 37, 46, 50, 55, 62, 67, 74, 76, 83, 85, 85, 88, 94, 98, 115, 121, 122, 126, 128, 132, 138, 142, 144, 146, 148, 149, 155, 159, 168, 169, 184, 187, 194, 197, 198, 203, 220, 232, 233, 244, 248, 262, 274, 278, 296, 312, 330, 346, 370, 374, 383, 386, 395, 406, 428, 431, 441, 456, 460, 467, 501, 503, 529, 529, 544, 551, 552, 556, 556, 566, 568, 580, 592, 596, 600, 611, 934, 935, 954, 955, 963, 973, 976, 981, 992, 994, 1007, 1012, 1024, 1031, 1064, 1078], "q = (0, 1/2, 1/2)": [40, 44, 50, 52, 59, 61, 65, 70, 74, 78, 79, 85, 89, 95, 99, 107, 109, 120, 128, 131, 131, 134, 134, 141, 145, 151, 154, 155, 170, 171, 172, 173, 188, 188, 191, 197, 213, 219, 229, 235, 244, 247, 260, 262, 280, 294, 304, 314, 340, 356, 385, 386, 390, 395, 415, 430, 434, 438, 465, 469, 474, 495, 501, 521, 534, 537, 548, 553, 557, 559, 564, 566, 584, 591, 592, 600, 616, 933, 934, 954, 954, 962, 966, 978, 979, 988, 989, 1006, 1007, 1030, 1040, 1064, 1087], "q = (1/2, 0, 0)": [40, 46, 50, 61, 66, 69, 69, 74, 75, 82, 86, 87, 90, 92, 105, 110, 116, 117, 121, 125, 137, 138, 139, 144, 147, 154, 155, 163, 166, 170, 175, 180, 186, 193, 193, 214, 217, 225, 234, 247, 247, 265, 267, 269, 269, 299, 300, 312, 335, 374, 376, 386, 388, 399, 408, 428, 430, 436, 452, 458, 469, 505, 506, 528, 536, 543, 548, 549, 552, 558, 560, 575, 580, 586, 595, 597, 604, 933, 934, 947, 948, 963, 970, 983, 983, 1000, 1001, 1010, 1021, 1041, 1047, 1054, 1083], "q = (1/2, 1/2, 0)": [40, 43, 48, 55, 63, 63, 71, 74, 80, 82, 88, 88, 95, 96, 102, 115, 119, 121, 123, 126, 128, 133, 136, 148, 152, 154, 160, 168, 172, 176, 180, 181, 186, 192, 198, 208, 212, 224, 235, 250, 251, 256, 256, 264, 284, 297, 304, 312, 329, 361, 380, 381, 386, 389, 417, 424, 439, 441, 456, 461, 472, 502, 504, 512, 528, 532, 548, 552, 556, 558, 567, 577, 583, 588, 589, 602, 605, 932, 934, 948, 948, 960, 968, 985, 986, 990, 996, 1012, 1022, 1041, 1043, 1048, 1102], "q = (1/2, 1/2, 1/2)": [42, 55, 57, 59, 62, 63, 64, 66, 74, 86, 87, 89, 90, 99, 108, 114, 117, 121, 125, 130, 136, 137, 143, 147, 148, 151, 152, 158, 169, 172, 176, 183, 191, 192, 195, 213, 215, 219, 240, 240, 248, 254, 265, 272, 272, 297, 314, 321, 338, 363, 373, 377, 390, 394, 413, 433, 436, 439, 452, 457, 463, 498, 502, 525, 529, 532, 547, 555, 559, 563, 566, 570, 581, 585, 595, 602, 604, 933, 934, 948, 948, 962, 968, 978, 987, 989, 998, 1007, 1037, 1040, 1047, 1060, 1071], "q = (1/2, 0, 1/2)": [42, 45, 54, 56, 58, 66, 69, 72, 74, 80, 88, 89, 90, 99, 103, 108, 115, 122, 125, 128, 131, 140, 142, 143, 152, 153, 153, 163, 166, 176, 180, 184, 184, 192, 204, 204, 217, 217, 230, 241, 252, 256, 257, 269, 278, 293, 303, 323, 344, 375, 378, 380, 387, 393, 413, 429, 435, 445, 450, 452, 469, 500, 501, 516, 539, 542, 549, 550, 552, 556, 568, 569, 579, 583, 596, 600, 610, 933, 933, 947, 948, 968, 969, 977, 985, 995, 1000, 1016, 1022, 1035, 1035, 1072, 1077]}, "dispersion_cm-1": {"(ζ, 0, 0)": {"ζ = 0": [0, 0, 0, 44, 63, 63, 69, 71, 77, 82, 83, 88, 89, 97, 100, 101, 115, "…", 1013, 1020, 1044, 1062, 1087], "ζ = 1/4*": [28, 34, 47, 50, 64, 65, 67, 70, 75, 83, 84, 88, 91, 91, 102, "…", 1018, 1027, 1047, 1057, 1085], "ζ = 1/2": [40, 46, 50, 61, 66, 69, 69, 74, 75, 82, 86, 87, 90, 92, 105, "…", 1021, 1041, 1047, 1054, 1083]}, "(0, ζ, 0)": {"ζ = 0": [0, 0, 0, 44, 62, 63, 70, 71, 79, 80, 82, 85, 89, 97, 99, 101, 116, "…", 1013, 1015, 1027, 1062, 1118], "ζ = 1/4*": [26, 30, 42, 50, 58, 63, 66, 73, 76, 80, 82, 85, 90, 93, 99, "…", 1014, 1016, 1033, 1057, 1117], "ζ = 1/2": [34, 43, 43, 55, 57, 60, 69, 74, 78, 79, 81, 83, 89, 90, 108, "…", 1015, 1023, 1036, 1051, 1116]}, "(0, 0, ζ)": {"ζ = 0": [0, 0, 0, 44, 63, 64, 69, 71, 79, 82, 83, 89, 97, 97, 101, 107, 121, "…", 1013, 1020, 1034, 1062, 1079], "ζ = 1/4*": [22, 26, 35, 45, 56, 64, 68, 73, 80, 80, 82, 89, 93, 95, 100, "…", 1012, 1022, 1033, 1063, 1078], "ζ = 1/2": [37, 37, 46, 50, 55, 61, 67, 74, 76, 83, 85, 85, 88, 94, 98, "…", 1012, 1024, 1031, 1064, 1078]}}, "density_of_states": {"bin_width_cm-1": 100, "percent_of_modes": [15, 22, 12, 9, 8, 14, 2, 0, 0, 10, 7, 0]}, "mean_frequency_cm-1": 404, "mean_frequency_by_element_cm-1": {"Ca": 182, "Bi": 102, "P": 629, "O": 461}, "debye_temperature_of_the_mean_frequency_K": 775, "widest_gap_cm-1": 316, "branch_groups": [{"branches": 45, "range_cm-1": [0, 284], "kinetic_energy_percent": {"O": 46, "Bi": 39}}, {"branches": 32, "range_cm-1": [291, 616], "kinetic_energy_percent": {"O": 88, "P": 10}}, {"branches": 2, "range_cm-1": [932, 935], "kinetic_energy_percent": {"O": 98}}, {"branches": 14, "range_cm-1": [946, 1119], "kinetic_energy_percent": {"O": 63, "P": 37}}], "zero_point_energy_meV_per_atom": 75.2, "vibrational_free_energy_meV_per_atom": {"50 K": 75, "100 K": 72, "200 K": 61, "298 K": 42, "600 K": -51, "1000 K": -227}, "vibrational_entropy_J_per_K_mol_atoms": {"50 K": 2.5, "100 K": 7.1, "200 K": 15.3, "298 K": 21.8, "600 K": 36.1, "1000 K": 47.9}, "isochoric_heat_capacity_J_per_K_mol_atoms": {"50 K": 4.4, "100 K": 9.1, "200 K": 14.7, "298 K": 18.0, "600 K": 22.3, "1000 K": 23.9}, "isochoric_specific_heat_at_298_K_J_per_g_K": 0.321, "mean_on_site_force_constant_N_per_m": {"Ca": 96, "Bi": 192, "P": 962, "O": 279}, "rms_displacement_along_one_axis_at_298_K_Å": {"Ca": 0.114, "Bi": 0.087, "P": 0.076, "O": 0.103}, "rms_displacement_along_one_axis_at_0_K_Å": {"Ca": 0.055, "Bi": 0.032, "P": 0.041, "O": 0.061}, "rms_displacement_by_axis_at_298_K_Å": {"Ca": {"a": 0.131, "b": 0.095, "c": 0.119}, "Bi": {"a": 0.084, "b": 0.084, "c": 0.089}, "P": {"a": 0.072, "b": 0.076, "c": 0.079}, "O": {"a": 0.1, "b": 0.103, "c": 0.102}}}, "structure": {"cell": {"a": 6.913, "b": 7.587, "c": 9.232, "alpha": 107.04, "beta": 93.77, "gamma": 112.47}, "sites": [["Ca", "1a", 0, 0, 0], ["Bi", "2i", 0.1895, 0.6973, 0.6748], ["Bi", "2i", 0.3372, 0.1327, 0.5123], ["Bi", "2i", 0.4315, 0.788, 0.0823], ["P", "2i", 0.0513, 0.2665, 0.7621], ["P", "2i", 0.3391, 0.3893, 0.2522], ["O", "2i", 0.0542, 0.7967, 0.4095], ["O", "2i", 0.1104, 0.8298, 0.146], ["O", "2i", 0.1205, 0.2432, 0.2692], ["O", "2i", 0.1491, 0.5008, 0.834], ["O", "2i", 0.225, 0.1846, 0.7603], ["O", "2i", 0.3192, 0.9079, 0.9015], ["O", "2i", 0.3446, 0.3136, 0.0794], ["O", "2i", 0.3589, 0.6086, 0.3078], ["O", "2i", 0.4472, 0.9713, 0.6349], ["O", "2i", 0.4798, 0.6212, 0.6483]], "relaxed_in": "r²SCAN", "starting_structure": "a measured one from the Crystallography Open Database"}, "ground_state": {"method": "r²SCAN", "program": "dft", "energy_above_hull_meV_per_atom": 0, "magnetic_order": "none"}, "notes_on_the_results": {"notes": ["The zone's boundary is listed only where a wave doubles the cell. The softest mode there has 83% of its kinetic energy on Bi and 12% on O.", "The remaining notes are on the crystal's structure and ground state.", "Without spin–orbit coupling, a wide gap in r²SCAN of an oxide of Bi is typically within about 10% of the measured edge of absorption."]}, "run_times": {"this_property": ["r²SCAN single point, 433 runs: from 10 s (31 atoms, 32 k-points) to 56 s (62 atoms, 16 k-points) on 16 vCPUs, summing to 3.7 h.", "r²SCAN DFPT permittivity and Born charges with their ground state (31 atoms, 24 k-points, further k-points of its own for the field's response): 27 s on 16 vCPUs (AMD EPYC).", "phonopy, phonon spectrum and thermal properties from given force constants (31 atoms): 17 s on 4 vCPUs (AMD EPYC).", "phonopy, phonon density of states from given force constants (31 atoms): 7 s on 4 vCPUs (AMD EPYC).", "phonopy, phonon dispersion from given force constants (31 atoms): 3 s on 4 vCPUs (AMD EPYC).", "Together these used 59 vCPU-hours."]}}